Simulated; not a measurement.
{"formula": "AgTaF6", "space_group": "P-31c", "property": "electronic permittivity and Born charges", "method": {"name": "HSE06 perturbation theory, with the ions held, on the structure from r²SCAN", "program": "dft", "known_error": "In our tests of HSE06 on 19 crystals without moments, the electronic permittivity was typically 2% from the measured one, and at worst 35% too low."}, "notes": ["The indices and the reflectance, at normal incidence, hold well below the gap and above the vibrations, and the polarisability is by Clausius and Mossotti's relation. A single permittivity is a mean over directions, and the single index and the reflectance follow from the mean electronic permittivity. The principal indices are listed lowest first, and the birefringence is their spread.", "Tensors have x along a and y in the plane of a and b, and a Born tensor is that of the atom at its site's listed position, with a row for each direction of the field.", "The structure's stability wasn't tested in HSE06.", "The values leave out spin–orbit coupling.", "The remaining notes are on the crystal's structure and ground state.", "r²SCAN puts Cu's and Ag's filled d levels too high, so such a compound's gap is typically 1 to 2 eV too narrow, and can close.", "With spin–orbit coupling a gap in r²SCAN is usually too narrow, so it needn't be nearer the real one than the gap without."], "values": {"electronic_permittivity": 2.19, "refractive_index": 1.48, "principal_refractive_indices": [1.47, 1.47, 1.497], "birefringence": 0.028, "reflectance_below_the_gap": 0.037, "electronic_polarisability_Å3_per_formula_unit": 8.85, "electronic_permittivity_tensor": [[2.16, 0, 0], [0, 2.16, 0], [0, 0, 2.24]], "born_charges_e": [{"site": "Ag", "mean": 1.42, "tensor": [[1.3, 0, 0], [0, 1.3, 0], [0, 0, 1.66]]}, {"site": "Ta", "mean": 5.34, "tensor": [[5.33, 0.31, 0], [-0.31, 5.33, 0], [0, 0, 5.37]]}, {"site": "F", "mean": -1.13, "tensor": [[-0.74, 0.27, 0.23], [0.32, -1.47, -0.75], [0.23, -0.71, -1.17]]}]}, "structure": {"cell": {"a": 5.284, "c": 10.812}, "sites": [["Ag", "2c", "1/3", "2/3", 0.25], ["Ta", "2b", 0, 0, 0], ["F", "12i", 0.0047, 0.2957, 0.103]], "relaxed_in": "r²SCAN", "starting_structure": "a calculated one from the Alexandria database"}, "ground_state": {"method": "r²SCAN", "program": "dft", "energy_above_hull_meV_per_atom": 6, "magnetic_order": "none"}, "notes_on_the_results": {"notes": ["The remaining notes are on the crystal's structure and ground state.", "The crystal lies 6 meV per atom above another structure of this formula, a measured one (COD 1509333) in space group P4_2/mcm."]}, "run_times": {"this_property": ["HSE06 single point (16 atoms, 12 k-points): 13 s on 16 vCPUs (Intel Xeon).", "HSE06 DFPT permittivity and Born charges with their ground state (16 atoms, 12 k-points, further k-points of its own for the field's response): 45 s on 16 vCPUs (Intel Xeon).", "Together these used 15 vCPU-minutes."]}}